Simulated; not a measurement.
{"formula": "BaAlF6", "space_group": "R-3m", "property": "magnetic ground state among collinear orders", "method": {"name": "r²SCAN", "program": "dft", "known_error": "On oxides and halides that come out as metals without a U in our tests, it told rightly whether a magnet has a net moment or is an antiferromagnet in 25 of 44, and gave moments to 32 of 38 that have no magnetic order. Its competing phases and elements may have used one too. Put on one zero, their energies agreed within 0.13 meV per atom in nine of ten, but about one magnetic run in fifty ended in another state."}, "notes": ["The moments are spins alone, and a site's is that within a sphere whose radius is about 0.4 of its atom's shortest bond.", "Without a U, r²SCAN can turn an insulating oxide or halide with moments into a metal.", "r²SCAN can give a metal moments that are too large, or that the real one lacks, and can choose the wrong order."], "caution": "Some of these results are doubtful; see the notes after them.", "values": {"magnetic_order": "ferromagnetic", "kind_of_order_is_decided_in_this_method": false, "net_moment_μB_per_formula_unit": 1.0, "magnetisation_T": 0.11, "site_moments_μB": {"F": 0.16}, "spin_polarisation_at_fermi_level_percent": -100, "whole_band_gap_of_the_insulating_spin_eV": 9.51, "list_of_orders": [{"order": "parallel spins", "energy_meV_per_magnetic_atom": 0}, {"order": "spins opposed in 1/3 of the F–F pairs at 2.76 Å (0.2 μB on only 1/3 of the F)", "energy_meV_per_magnetic_atom": 2.9}, {"order": "no moments", "energy_meV_per_magnetic_atom": 18.6}]}, "structure": {"cell": {"a": 7.244, "c": 7.151}, "sites": [["Ba", "3a", 0, 0, 0], ["Al", "3b", 0, 0, 0.5], ["F", "18h", 0.1144, 0.8856, 0.6513]], "relaxed_in": "r²SCAN", "starting_structure": "a calculated one from the Alexandria database"}, "ground_state": {"method": "r²SCAN", "program": "dft", "energy_above_hull_meV_per_atom": 81}, "notes_on_the_results": {"notes": ["By their coarse meshes of k-points, the list's energies can be several meV off.", "The polarisation is averaged over about 0.1 eV, and is negative since it favours the minority spin.", "The magnetic order is undecided, since the lowest states are too close to rank with confidence. One of them has opposed spins and no net moment, and the values are for another.", "No state is clearly lower than this one, of those found from 13 collinear starts. The list's distances and energies, per F, are from rougher runs with fewer k-points, on the structure relaxed from parallel spins. With the two compared states relaxed and with the full k-points, the best other state lies 2.5 meV per F higher. One rougher run, whose opposed spins are slight within the atomic spheres, ended 3.9 meV per F above parallel spins, and isn't counted among the other states.", "It is a half-metal, with its gap in the majority spin."]}}